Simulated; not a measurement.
{"material": "amorphous Hf₇₅Si₂₅ oxide", "nominal_atomic_percent": {"Hf": 25.0, "O": 66.67, "Si": 8.33}, "how_its_cells_were_made": "The learned potential PET-MAD-S 1.6 cooled 6 melts of about 100 atoms (starting temperature 4300 to 4500 K) at 94 to 98 K/ps, with its pressure corrected to DFT's, to 45% of their starting temperature, and then to 300 K in a few ps. VASP, in r²SCAN+rVV10 without spin, then relaxed each glass's atoms and volume at 0 K. Springs kept the hot anions from pairing. So fast a quench leaves more disorder than a real glass has, and the composition may really crystallise or unmix.", "cell": "Number 1 of 6. One cell's values scatter about the glass's.", "atoms_in_the_cell": {"Hf": 25, "O": 66, "Si": 8}, "structure": {"method": "A learned potential's quench, last relaxed in r²SCAN+rVV10 by our DFT code.", "cubic_cell_side_angstrom": 10.868, "positions_angstrom": {"Hf": [[0.73, 9.07, 9.4], [9.46, 9.13, 7.2], [6.53, 10.48, 8.2], [1.36, 4.54, 0.89], [2.77, 7.66, 1.1], [0.06, 1.72, 9.76], [9.01, 4.37, 2.81], [7.84, 0.6, 4.97], [2.77, 2.56, 6.6], [8.11, 7.26, 4.31], [10.11, 5.48, 9.25], [4.49, 0.27, 5.34], [4.75, 5.7, 5.95], [7.94, 5.64, 6.88], [5.38, 9.02, 0.06], [8.44, 8.21, 9.89], [1.85, 6.93, 4.46], [4.14, 4.6, 2.67], [7.91, 2.62, 10.44], [5.68, 3.08, 8.29], [10.45, 4.0, 5.49], [7.01, 5.55, 0.33], [8.03, 10.82, 1.22], [10.25, 7.42, 1.65], [1.44, 1.92, 3.54]], "O": [[9.88, 8.44, 3.47], [7.1, 9.97, 10.24], [8.31, 0.35, 7.3], [3.63, 6.05, 4.14], [1.02, 2.63, 5.6], [0.92, 8.0, 0.22], [9.01, 7.43, 6.16], [2.12, 0.89, 1.92], [8.31, 0.19, 3.16], [6.2, 4.55, 7.01], [3.6, 1.12, 10.51], [8.27, 4.09, 0.96], [9.38, 1.11, 10.87], [1.03, 5.45, 10.01], [3.98, 3.47, 9.29], [9.13, 8.97, 0.85], [3.03, 10.29, 6.39], [7.66, 8.78, 8.05], [6.28, 10.45, 6.11], [8.8, 5.12, 4.78], [5.31, 4.17, 4.43], [2.5, 8.52, 8.32], [4.43, 9.84, 3.86], [6.37, 1.38, 9.12], [1.02, 8.88, 5.04], [1.43, 7.61, 2.61], [0.33, 0.18, 3.71], [4.93, 9.3, 8.83], [6.66, 7.51, 10.76], [4.67, 6.86, 7.65], [2.73, 7.62, 6.08], [7.98, 2.91, 8.16], [6.75, 8.54, 3.72], [3.38, 4.37, 6.57], [1.66, 2.78, 10.71], [10.75, 5.38, 1.89], [0.63, 9.55, 7.33], [7.03, 1.57, 0.9], [9.97, 3.51, 9.98], [8.03, 6.14, 8.79], [10.38, 1.75, 7.89], [4.65, 8.0, 1.96], [3.13, 1.68, 4.71], [10.26, 7.57, 8.69], [2.95, 5.66, 1.22], [9.79, 9.87, 9.19], [4.97, 2.81, 2.41], [6.48, 4.08, 9.96], [0.71, 5.51, 5.01], [9.44, 10.05, 5.37], [3.95, 7.49, 10.21], [4.63, 1.76, 7.0], [2.03, 1.93, 8.44], [2.24, 3.6, 2.58], [6.03, 1.51, 4.51], [7.57, 3.13, 3.37], [9.84, 4.79, 7.29], [8.46, 6.41, 2.5], [10.49, 3.17, 3.49], [8.88, 2.25, 5.75], [6.63, 6.53, 5.5], [5.68, 5.39, 1.67], [3.3, 9.66, 0.62], [1.23, 0.0, 10.41], [9.22, 6.5, 0.02], [6.1, 9.98, 1.72]], "Si": [[6.01, 2.89, 3.64], [8.9, 1.88, 7.35], [5.47, 9.06, 2.92], [2.03, 9.03, 6.58], [2.93, 2.37, 9.73], [2.56, 0.23, 0.55], [4.0, 7.91, 8.63], [10.64, 9.68, 4.28]]}}, "density": {"method": "The volume that VASP's r²SCAN+rVV10 gave after the learned potential's quench.", "known_error": "It was 4% from the measured density (root mean square) in 45 oxide glasses and dense films.", "g_per_cm3": 7.43}, "thermal_conductivity": {"method": "Calculated by the harmonic theory of Allen and Feldman, in r²SCAN+rVV10 without spin, by our plane-wave PAW DFT code. That relaxed the cell's atoms again at its volume, to 0.003 eV/Å, and found its force constants by perturbation theory, at 500 eV and Γ. They were interpolated to 4×4×4 wavevectors, with the long-ranged forces of the Born charges. A mode's diffusivity sums its couplings to the others by the heat flux, and we gave that sum's delta function a Gaussian's standard deviation of 1.2 meV, which is four spacings of the lower half of the modes. The modes have Bose–Einstein statistics, and the structure is frozen at every temperature. Anharmonicity, the long free paths of sound waves, any electrons' heat and a film's interfaces are left out.", "known_error": "It usually reads low, and it failed its check on films. For about 55 bulk oxide glasses at room temperature, it gave a median 0.8 of the measured value, and 0.65 to 1.1 for eight in ten. About a quarter of those were measured as diffusivities, which we multiplied by our own heat capacities. For 19 oxide and nitride films the median was 0.8 too, but that range was 0.5 to 1.6, and it predicted the changes between one laboratory's films no better than assuming none. In–Zn and In–Ga–Zn oxides read 0.45 to 0.75, and no oxide of Hf or Zr could be checked. Other temperatures are nearly unchecked, and the cold values can be much lower still, as Si₃N₄'s was at 100 K.", "at_300_k_w_per_m_k": 0.706, "along_x_y_and_z_at_300_k_w_per_m_k": [0.684, 0.659, 0.774], "by_temperature_w_per_m_k": {"100 K": 0.361, "150 K": 0.488, "200 K": 0.583, "250 K": 0.654, "300 K": 0.706, "400 K": 0.773, "500 K": 0.812, "600 K": 0.836}}, "dielectric_response": {"method": "Perturbation theory in r²SCAN+rVV10 by our DFT code, on a shifted 2×2×2 mesh, with the ions' part from the harmonic modes at Γ. One soft mode can dominate that part in a cell.", "known_error": "These weren't themselves checked against measurements. In 356 oxide cells both constants were a median 2% above those of a method in VASP, whose static constant erred by about 25% against measured oxides. That one was 1.6 to 1.8 times too high for five of nine films with much La or Zr, and only 0.4 to 0.6 of the four highest measured constants, those of Nb₂O₅, SrTa₂O₆, LaLuO₃ and a bismuth borate.", "electronic_dielectric_constant": 3.71, "static_dielectric_constant": 13.3, "mean_born_charges_e": {"Hf": 4.86, "O": -2.27, "Si": 3.59}}, "run_times": ["r²SCAN+rVV10 relaxation, perturbation theory with a field and Allen–Feldman sums in our DFT code (99 atoms): 685 s on 16 vCPUs (AMD EPYC)."]}